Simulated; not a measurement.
{"film": "amorphous Al–Sn–Zn oxide (Al:Sn:Zn = 1:2:4)", "defect": "one added H", "series": "Added H atoms in amorphous Al–Sn–Zn oxide (Al:Sn:Zn = 1:2:4), from site to site", "method": "Plane-wave PAW DFT in our DFT code, at the one k-point (¼, ¼, ¼) and at the film's own fixed lattice. r²SCAN found the structures, with the middle of a smooth cutoff at 330 eV in the searches and then at 540 eV. HSE06, DD-PBE0 and HISS are single points at those structures, at 510 eV. DD-PBE0 has 1/ε∞ = 0.287 of exact exchange, by the film's calculated ε∞, and HISS is a double range-separated hybrid. An even number of electrons was relaxed without spin, and then tested for a lower magnetic state in r²SCAN, but in the hybrids only at saddles with a narrow gap. \"HSE06, relaxed\" is no single point, but has each structure converged again in HSE06. At each charge DFT relaxed starting structures about the site, and for a full shell that stayed there a learned potential proposed more. The lowest form at the site was taken, which needn't be the lowest in the cell. Where hops were searched, it then settled, step by step, into any lower minimum that it reaches with its electrons kept, either over less than 0.2 eV or, if that minimum is no hop away, by a way no higher than its lowest hop. Values are for the settled form unless they say otherwise. H was searched throughout one sphere, of radius 3.5 Å about an O, so its forms lie at different places. At +1 it's a hydroxyl. At −1 it was searched as H⁻ on metal, and separately as a hydroxyl beside two electrons that metals trap within 4.2 Å of the H, and a level takes the lower of those in each method unless it says otherwise. That second search mostly began by drawing two metals together as the O between them made way, or by making room for a lone pair on any Sn, Sb or Ge. It had no learned potential, hops or settling, so how fast its form arises is unknown, and charge 0 wasn't started from it. A hop moves an O or H by over 1.5 Å to another site, or changes what an H is bonded to. It keeps any trapped electrons at every minimum and saddle on its way, and in r²SCAN has a barrier back of at least 0.15 eV. Its barrier is r²SCAN's highest saddle over the start, with no zero-point energy or correction for images. Where it has several, those within 0.1 eV of that one were tested too, and some lower ones, as where its prefactor is large. Its rate adds the waiting time over any of them that lengthens the wait by a quarter or more in some method. An untested one may still be the slowest. A rate is along that one way, and counts no time in any minimum but the start. A hop's end may fall further. A single hop may be undone, so these aren't the activation energies of diffusion. Climbing-image nudged elastic bands (NEBs) ran towards the likeliest neighbouring minima. A saddle was sought at each hump, and any that converged was relaxed down both sides, until saddles, or NEBs with no hump, joined the two ends, or a few rounds had run. The lowest hops found are given, with each sort of end in turn. Rates are from harmonic transition-state theory with quantum modes and no thermal expansion, times Skodje and Truhlar's tunnelling factor for a parabolic barrier. A prefactor is one saddle's rate divided by exp(−barrier/kT), so it includes the zero-point energy, which the barrier leaves out. Every method's rate has r²SCAN's prefactor, in which any other mode within 15 cm⁻¹ of zero counts as 15. The modes are the whole cell's, at the lower cutoff. Structures and charges are r²SCAN's. A metal counts as bonded to O and to H within 2.35 and 2.2 Å for Al, 2.6 and 2.35 Å for Sn and 2.5 and 2.25 Å for Zn. A bond to O is broken or made if it passes that by 0.15 Å on both sides. Coordinates are in Å from the O, the vacant site, the H or the middle of two H.", "film's_making": "The film is modelled by 6 cubic and periodic cells of 165 atoms, with no surface and no hydrogen of their own. They're fully oxidised (Al at +3, Sn at +4, Zn at +2), so no cation dopes them, and they have no carriers. A learned potential cooled each from a melt, at 30 K/ps from 1,900 to 700 K, at no pressure. Its cations began mixed at random, and cells so small can't show whether they would separate. r²SCAN relaxed the cells to zero pressure, though a cube keeps a shear stress, mostly of 1 to 2 GPa, and aged them: it put a vacancy (neutral, and +2) or a proton at each O, or a hydride beside each metal atom, relaxed, undid that and relaxed again, and kept forms that were over 0.04 eV lower with no O–O or metal–metal bond. A wider search can still find lower ones. A sputtered or ALD film isn't made so, and its structure may differ.", "known_errors": "A random sample of defects was repeated, across some tens of amorphous oxides of In or Sn with various other cations. At the same structures, 55 r²SCAN barriers differed in VASP by 0.04 eV (root mean square; 5% of their mean). Against the RPA at the same structures, 227 barriers differed by 14% of their mean in r²SCAN, 8% in HSE06, 7% in DD-PBE0 and 18% in HISS (root mean squares). On average r²SCAN's were 7% lower, and HISS's 7% higher. The following tests are of the same methods in amorphous In–Ga–Zn oxides, and not in this film. At 34 sites r²SCAN's search was repeated with twice the effort and another seed. Of their 50 lowest barriers, 37 stayed within 0.05 eV. The rest moved by a median of 24%, and three several-fold, mostly as the defect began in another form. At the full cutoff and with opposite finite differences, 12 hops' r²SCAN prefactors moved by 0.08 of a decade (root mean square; 20%), but the harmonic approximation itself wasn't tested. Converged again in cells eight times as large, in r²SCAN at the lower cutoff, 61 barriers moved by 0.10 eV (root mean square; 12% of their mean), and most where the defect rearranges the film widely. Nine more had saddles whose filled level lay over r²SCAN's conduction edge or within 0.3 eV of it, and at least four of those ionised. Even with their electrons kept at the defect, the nine fell by 25% on average (17% in HSE06 at those structures), and two by over 75%. ", "lab_check": "Nothing that this method gives for defects in this film has been checked against measurements. Against six measured amorphous oxides with Sn or Mg, HSE06's gaps were on average 31% too narrow, and HISS's and DD-PBE0's 12 and 15% off (root mean squares). What follows is of the same method in oxides of In, Ga and Zn alone. We found no measurement of single hops in a film, or of H⁻'s, so only H⁺'s long-range diffusion was tested. For H⁺ in crystalline In₂O₃, HSE06's diffusivity at 450 °C was 6 times the measured one, within our bar of 30 times, but its activation energy was 44% (0.21 eV) too high, which misses our bar of 25%. In amorphous InGaZnO₄, HSE06's diffusivity (a geometric mean of eight cells) was off from four measured ones by a factor of 12 (from the logarithms' root mean square), within the bar of 30, being about 12 times too low at 100 °C and 19 times too high at 400. Its activation energy was 54% (0.44 eV) over the slope through those four, which misses the bar of 25%, and the other methods' were 46 to 68% over. The search was widened after the first comparison, in which HSE06 had a factor of 14 and 61%. The four are from one study, by way of a later paper's figure, of films rich in H whose ratio we took to be 1:1:1, and don't lie on one line: deuterium's slope up to 200 °C is 0.89 eV, and H's from 300 °C is 1.29. In crystalline ZnO, where we set no bar as measured slopes disagree, HSE06's diffusivity at 300 °C was about 85 times two measured ones, which traps may lower. Models of films' anneals and transistors' drift that were built on like calculations have missed their tests against measurements.", "cell": {"atoms": "Al10 Sn20 Zn40 O95", "side_Å": 12.63, "film's_density_g/cm³": 5.56}, "site": "cell 1, site 70, an O that was chosen at random, apart from its cell's others", "charges": [{"charge": "+1", "start": {"hydrogen_is": "a hydroxyl", "hydrogen": [{"nearest_O_Å": 0.989, "next_O_Å": 1.68, "between_those_O_Å": 2.66, "nearest_O's_metals": "Zn at 1.99 Å (4 O), Sn at 2.11 Å (6 O), Sn at 2.48 Å (6 O)", "Bader_charge_e": 0.63}]}, "search": "18 relaxations at neighbouring places, 45 NEBs and 52 saddles", "hops": [{"hop": "the proton moves to another O", "saddles_on_the_way": 2, "H_moves_Å": [1.74], "film's_change": {"furthest_move": "O by 1.23 Å", "move_over_0.5_Å": "7 O and 1 Zn", "bonds_broken": "1 Sn–O and 4 Zn–O", "bonds_made": "1 Sn–O and 3 Zn–O"}, "saddle": {"its_unstable_mode_moves_most": "H", "hydrogen": [{"nearest_O_Å": 1.183, "next_O_Å": 1.27, "between_those_O_Å": 2.44, "nearest_O's_metals": "Sn at 2.10 Å (6 O), Sn at 2.15 Å (6 O), Zn at 2.21 Å (5 O)", "Bader_charge_e": 0.61}], "atoms_within_3.5_Å_of_the_moving_H_xyz": "H 0.00 0.00 0.00; O -0.80 0.49 -0.72; O 0.98 -0.53 0.61; Sn 2.05 -0.15 -1.22; Zn -2.16 0.45 1.03; O 0.51 -1.38 -2.02; Zn 1.60 1.53 1.30; O 1.84 1.71 -0.63; O -1.09 -0.60 2.38; Sn -1.63 -1.06 -1.87; Sn 0.44 -1.99 2.10; O -2.71 -1.18 -0.11; O -0.13 2.08 2.23; Sn -1.85 2.06 -1.75; Zn 0.53 -3.13 -0.98; O -0.39 -3.24 0.77", "imaginary_wavenumber_cm⁻¹": 825}, "end": {"hydrogen_is": "a hydroxyl", "hydrogen": [{"nearest_O_Å": 0.982, "next_O_Å": 1.88, "between_those_O_Å": 2.71, "nearest_O's_metals": "Sn at 2.19 Å (6 O), Sn at 2.20 Å (6 O), Zn at 2.42 Å (5 O)", "Bader_charge_e": 0.59}]}, "end_over_the_start_eV": {"r²SCAN": 0.35, "HSE06": 0.45, "DD-PBE0": 0.5, "HISS": 0.67, "HSE06, relaxed": 0.43}, "barrier_eV": {"r²SCAN": 0.61, "HSE06": 0.72, "DD-PBE0": 0.78, "HISS": 0.97, "HSE06, relaxed": 0.72}, "barrier's_range_across_methods": {"eV": 0.36, "percent_of_their_mean": 47}, "repeats": [{"method": "Exact exchange with RPA correlation in our DFT code, on r²SCAN's orbitals, with a screening cutoff of 200 eV and at the same k-point and structures. The program warns of so coarse a mesh, but in one InGaZnO₄ cell a 2×2×2 one moved a level and two barriers by under 0.01 eV (about 1% of a barrier).", "barrier_eV": 0.73}], "zero-point_change_eV": -0.18, "rates": {"100 °C": {"prefactor_THz": 890.0, "log10_of_the_rate_per_second": {"r²SCAN": 6.7, "HSE06": 5.2, "DD-PBE0": 4.4, "HISS": 1.9, "HSE06, relaxed": 5.2}, "range_in_decades": 4.8, "H's_rate_over_D's": 4.1}, "250 °C": {"prefactor_THz": 220.0, "log10_of_the_rate_per_second": {"r²SCAN": 8.5, "HSE06": 7.4, "DD-PBE0": 6.8, "HISS": 5.0, "HSE06, relaxed": 7.4}, "range_in_decades": 3.5, "H's_rate_over_D's": 2.8}, "400 °C": {"prefactor_THz": 110.0, "log10_of_the_rate_per_second": {"r²SCAN": 9.5, "HSE06": 8.6, "DD-PBE0": 8.2, "HISS": 6.8, "HSE06, relaxed": 8.6}, "range_in_decades": 2.7, "H's_rate_over_D's": 2.2}}}, {"hop": "the proton moves to another O", "saddles_on_the_way": 6, "at_the_highest": "a rearrangement on the way", "H_moves_Å": [4.27], "film's_change": {"furthest_move": "O by 1.84 Å", "move_over_0.5_Å": "6 O, 1 Zn and 1 Al", "bonds_broken": "2 Sn–O and 4 Zn–O", "bonds_made": "2 Sn–O and 5 Zn–O"}, "saddle": {"its_unstable_mode_moves_most": "H", "hydrogen": [{"nearest_O_Å": 0.97, "next_O_Å": 1.85, "between_those_O_Å": 2.72, "nearest_O's_metals": "Zn at 1.89 Å (4 O), Zn at 2.02 Å (5 O)", "Bader_charge_e": 0.56}], "atoms_within_3.5_Å_of_the_moving_H_xyz": "H 0.00 0.00 0.00; O -0.11 -0.96 -0.09; O -0.80 1.64 0.23; Zn 0.84 -1.55 1.44; Zn 0.03 1.73 -1.68; Sn -2.41 0.37 0.02; Zn -0.42 -1.41 -2.04; O 1.28 0.26 2.37; O -1.96 -0.15 -1.86; O 0.87 0.14 -2.58; Sn 2.10 1.53 0.93; O 2.82 -0.13 0.09; Al 2.43 0.04 -1.66; O 2.01 1.97 -1.12; O -2.74 -1.61 0.40; O 2.45 -1.88 -1.44; O -0.52 -1.80 2.86; O -2.82 0.46 2.01", "imaginary_wavenumber_cm⁻¹": 59}, "end": {"hydrogen_is": "a hydroxyl", "hydrogen": [{"nearest_O_Å": 0.969, "next_O_Å": 1.99, "between_those_O_Å": 2.86, "nearest_O's_metals": "Zn at 1.93 Å (4 O), Sn at 2.29 Å (6 O), Zn at 2.38 Å (6 O)", "Bader_charge_e": 0.56}]}, "end_over_the_start_eV": {"r²SCAN": 0.5, "HSE06": 0.52, "DD-PBE0": 0.53, "HISS": 0.64, "HSE06, relaxed": 0.5}, "barrier_eV": {"r²SCAN": 0.73, "HSE06": 0.67, "DD-PBE0": 0.67, "HISS": 0.72}, "barrier's_range_across_methods": {"eV": 0.06, "percent_of_their_mean": 9}, "zero-point_change_eV": 0.0, "other_saddles_that_slow_it": [{"over_r²SCAN's_highest_eV": {"r²SCAN": -0.07, "HSE06": -0.02, "DD-PBE0": 0.01, "HISS": 0.08}, "imaginary_wavenumber_cm⁻¹": 107, "zero-point_change_eV": -0.03, "prefactor_THz": {"100 °C": 2.9, "250 °C": 2.6, "400 °C": 2.6}}], "rates": {"100 °C": {"prefactor_THz": 0.31, "log10_of_the_rate_per_second": {"r²SCAN": 1.7, "HSE06": 2.4, "DD-PBE0": 2.4, "HISS": 1.4}, "range_in_decades": 1.1, "H's_rate_over_D's": 1.0}, "250 °C": {"prefactor_THz": 0.34, "log10_of_the_rate_per_second": {"r²SCAN": 4.5, "HSE06": 5.0, "DD-PBE0": 5.1, "HISS": 4.3}, "range_in_decades": 0.7, "H's_rate_over_D's": 1.0}, "400 °C": {"prefactor_THz": 0.36, "log10_of_the_rate_per_second": {"r²SCAN": 6.1, "HSE06": 6.5, "DD-PBE0": 6.5, "HISS": 6.0}, "range_in_decades": 0.6, "H's_rate_over_D's": 1.0}}, "notes": ["At the saddle, a run in relaxed HSE06 failed.", "Its rates, and H's over D's (in r²SCAN), count the other saddle given too, while the barrier and the prefactor beside them are those of r²SCAN's highest alone. A height over it is from single points at both saddles, as the search left them, with spin tested only at a narrow gap."]}, {"hop": "the proton moves to another O", "saddles_on_the_way": 3, "H_moves_Å": [3.64], "film's_change": {"furthest_move": "O by 1.34 Å", "move_over_0.5_Å": "8 O and 2 Zn", "bonds_broken": "2 Sn–O and 4 Zn–O", "bonds_made": "1 Sn–O and 4 Zn–O"}, "saddle": {"its_unstable_mode_moves_most": "H", "hydrogen": [{"nearest_O_Å": 1.193, "next_O_Å": 1.23, "between_those_O_Å": 2.42, "nearest_O's_metals": "Sn at 2.05 Å (5 O), Sn at 2.09 Å (6 O)", "Bader_charge_e": 0.6}], "atoms_within_3.5_Å_of_the_moving_H_xyz": "H 0.00 0.00 0.00; O 0.00 -0.27 1.16; O -0.05 0.31 -1.19; Zn 1.22 -0.96 -1.49; Sn -1.52 1.09 1.40; Sn -0.99 -2.11 1.06; O -2.47 -0.50 0.55; Zn 0.67 2.21 -1.29; O 2.02 2.05 0.12; O 2.81 -0.74 -0.27; O -1.03 -2.76 -0.84; O 1.04 -2.61 1.23; O -0.16 2.49 1.82; Zn -1.29 0.42 -2.85; Sn 2.51 -1.30 1.86; O 2.31 0.54 2.53", "imaginary_wavenumber_cm⁻¹": 641}, "end": {"hydrogen_is": "a hydroxyl", "hydrogen": [{"nearest_O_Å": 1.01, "next_O_Å": 1.6, "between_those_O_Å": 2.6, "nearest_O's_metals": "Zn at 1.85 Å (3 O), Zn at 2.09 Å (5 O), Zn at 2.16 Å (5 O)", "Bader_charge_e": 0.62}]}, "end_over_the_start_eV": {"r²SCAN": 0.36, "HSE06": 0.41, "DD-PBE0": 0.46, "HISS": 0.63, "HSE06, relaxed": 0.41}, "barrier_eV": {"r²SCAN": 0.81, "HSE06": 0.89, "DD-PBE0": 0.95, "HISS": 1.14, "HSE06, relaxed": 0.88}, "barrier's_range_across_methods": {"eV": 0.33, "percent_of_their_mean": 35}, "zero-point_change_eV": -0.15, "rates": {"100 °C": {"prefactor_THz": 910.0, "log10_of_the_rate_per_second": {"r²SCAN": 4.0, "HSE06": 2.9, "DD-PBE0": 2.1, "HISS": -0.5, "HSE06, relaxed": 3.0}, "range_in_decades": 4.5, "H's_rate_over_D's": 3.3}, "250 °C": {"prefactor_THz": 320.0, "log10_of_the_rate_per_second": {"r²SCAN": 6.7, "HSE06": 5.9, "DD-PBE0": 5.3, "HISS": 3.5, "HSE06, relaxed": 6.0}, "range_in_decades": 3.2, "H's_rate_over_D's": 2.4}, "400 °C": {"prefactor_THz": 180.0, "log10_of_the_rate_per_second": {"r²SCAN": 8.2, "HSE06": 7.6, "DD-PBE0": 7.1, "HISS": 5.7, "HSE06, relaxed": 7.6}, "range_in_decades": 2.5, "H's_rate_over_D's": 2.0}}}]}, {"charge": "−1", "start": {"hydrogen_is": "H on metal", "hydrogen": [{"nearest_O_Å": 2.599, "its_metals": "Sn at 1.76 Å (5 O)", "Bader_charge_e": -0.41}]}, "search": "22 relaxations at neighbouring places, 14 NEBs and 21 saddles", "ionising": "It can give electrons to the conduction band, as it becomes a hydroxyl. In r²SCAN the lowest such way found has its top 1.45 eV over the start. That is only an upper bound, and has no rate, since the band lies well over its true edge at this k-point.", "hops": [{"hop": "H moves among the metals", "saddles_on_the_way": 1, "H_moves_Å": [2.35], "film's_change": {"furthest_move": "O by 0.39 Å", "bonds_made": "1 Zn–O"}, "saddle": {"its_unstable_mode_moves_most": "H", "hydrogen": [{"nearest_O_Å": 2.308, "its_metals": "Sn at 1.95 Å (5 O), Sn at 2.19 Å (6 O)", "Bader_charge_e": -0.41}], "atoms_within_3.5_Å_of_the_moving_H_xyz": "H 0.00 0.00 0.00; Sn 1.90 0.31 -0.27; Sn -0.16 -1.78 1.27; O 1.53 -0.32 1.70; O 1.23 -0.99 -1.80; O -2.25 1.22 0.53; O -1.65 -0.21 -2.07; Zn -1.76 -1.85 -1.16; O -2.20 -1.69 0.76; Al -2.49 1.12 -1.22; Zn 0.51 1.13 2.78; O -0.91 -0.64 2.87; Zn 0.20 0.08 -3.07; O 2.11 1.65 -1.83; O -0.38 -3.19 -0.43; Zn -2.71 -0.12 1.87", "imaginary_wavenumber_cm⁻¹": 520}, "end": {"hydrogen_is": "H on metal", "hydrogen": [{"nearest_O_Å": 2.276, "its_metals": "Sn at 1.71 Å (6 O), Zn at 2.15 Å (4 O)", "Bader_charge_e": -0.34}]}, "end_over_the_start_eV": {"r²SCAN": 0.5, "HSE06": 0.43, "DD-PBE0": 0.42, "HISS": 0.37, "HSE06, relaxed": 0.43}, "barrier_eV": {"r²SCAN": 0.89, "HSE06": 0.94, "DD-PBE0": 0.97, "HISS": 1.09, "HSE06, relaxed": 0.94}, "barrier's_range_across_methods": {"eV": 0.2, "percent_of_their_mean": 21}, "repeats": [{"method": "Exact exchange with RPA correlation in our DFT code, on r²SCAN's orbitals, with a screening cutoff of 200 eV and at the same k-point and structures. The program warns of so coarse a mesh, but in one InGaZnO₄ cell a 2×2×2 one moved a level and two barriers by under 0.01 eV (about 1% of a barrier).", "barrier_eV": 0.96}], "zero-point_change_eV": -0.07, "rates": {"100 °C": {"prefactor_THz": 34.0, "log10_of_the_rate_per_second": {"r²SCAN": 1.5, "HSE06": 0.8, "DD-PBE0": 0.4, "HISS": -1.2, "HSE06, relaxed": 0.8}, "range_in_decades": 2.7, "H's_rate_over_D's": 1.9}, "250 °C": {"prefactor_THz": 22.0, "log10_of_the_rate_per_second": {"r²SCAN": 4.8, "HSE06": 4.3, "DD-PBE0": 4.0, "HISS": 2.8, "HSE06, relaxed": 4.3}, "range_in_decades": 1.9, "H's_rate_over_D's": 1.6}, "400 °C": {"prefactor_THz": 18.0, "log10_of_the_rate_per_second": {"r²SCAN": 6.6, "HSE06": 6.2, "DD-PBE0": 6.0, "HISS": 5.1, "HSE06, relaxed": 6.2}, "range_in_decades": 1.5, "H's_rate_over_D's": 1.5}}}, {"hop": "from H on metal to a hydroxyl", "saddles_on_the_way": 1, "H_moves_Å": [1.24], "film's_change": {"furthest_move": "O by 0.69 Å", "move_over_0.5_Å": "1 O and 2 Zn", "bonds_broken": "2 Zn–O", "bonds_made": "3 Zn–O"}, "saddle": {"its_unstable_mode_moves_most": "H", "hydrogen": [{"nearest_O_Å": 1.373, "next_O_Å": 2.69, "between_those_O_Å": 3.6, "nearest_O's_metals": "Al at 1.81 Å (4 O), Zn at 1.97 Å (4 O), Zn at 2.24 Å (4 O)", "its_metals": "Sn at 2.12 Å (5 O)", "Bader_charge_e": 0.1}], "atoms_within_3.5_Å_of_the_moving_H_xyz": "H 0.00 0.00 0.00; O -1.34 0.07 0.28; Sn 2.01 -0.52 -0.41; Al -1.97 0.00 -1.42; Zn -1.57 1.67 1.40; O 1.66 -1.53 1.46; Zn 0.94 0.01 2.61; O -1.23 -1.37 -2.25; O 1.49 -2.06 -1.80; Zn -2.22 -1.30 1.82; O -1.70 1.50 -2.32; O -0.70 1.04 3.01; Sn 0.23 -3.08 1.29; O -1.75 -2.80 0.64; O 2.66 0.63 -2.04; Zn 0.61 -1.03 -3.21; O -0.56 -1.86 2.85; Zn -1.24 -2.97 -1.27", "imaginary_wavenumber_cm⁻¹": 1344}, "end": {"hydrogen_is": "a hydroxyl", "hydrogen": [{"nearest_O_Å": 0.984, "next_O_Å": 2.95, "between_those_O_Å": 2.92, "nearest_O's_metals": "Al at 1.79 Å (4 O), Zn at 1.95 Å (4 O)", "Bader_charge_e": 0.53}], "trapped_electrons": {"of_the_highest_filled_level": "Sn with 5 O has 22% (and gains 0.83 e)"}}, "end_over_the_start_eV": {"r²SCAN": 0.46, "HSE06": 0.48, "DD-PBE0": 0.56, "HISS": 0.79, "HSE06, relaxed": 0.45}, "barrier_eV": {"r²SCAN": 1.16, "HSE06": 1.26, "DD-PBE0": 1.34, "HISS": 1.61, "HSE06, relaxed": 1.26}, "barrier's_range_across_methods": {"eV": 0.45, "percent_of_their_mean": 34}, "zero-point_change_eV": -0.11, "rates": {"100 °C": {"prefactor_THz": 2200.0, "log10_of_the_rate_per_second": {"r²SCAN": -0.3, "HSE06": -1.7, "DD-PBE0": -2.8, "HISS": -6.4, "HSE06, relaxed": -1.6}, "range_in_decades": 6.1, "H's_rate_over_D's": 4.7}, "250 °C": {"prefactor_THz": 500.0, "log10_of_the_rate_per_second": {"r²SCAN": 3.6, "HSE06": 2.6, "DD-PBE0": 1.8, "HISS": -0.8, "HSE06, relaxed": 2.6}, "range_in_decades": 4.4, "H's_rate_over_D's": 2.4}, "400 °C": {"prefactor_THz": 290.0, "log10_of_the_rate_per_second": {"r²SCAN": 5.8, "HSE06": 5.0, "DD-PBE0": 4.4, "HISS": 2.4, "HSE06, relaxed": 5.0}, "range_in_decades": 3.4, "H's_rate_over_D's": 1.9}}, "notes": ["At the end, in r²SCAN and HSE06, the highest filled level lies over the conduction edge or within 0.3 eV of it, so in a larger cell the band may take its electrons."]}]}], "note_on_the_runs": "A run of rough relaxations has up to four, with the time of all and the steps of the longest.", "run_times": ["rough r²SCAN relaxations of a search, in our DFT code, 11 runs (166 atoms): 182 to 755 s each on 4 vCPUs (AMD EPYC, Intel Xeon).", "rough r²SCAN bands, with their saddles and descents, in our DFT code, 59 runs (166 atoms): 251 to 7,531 s each on 4 vCPUs (AMD EPYC, Intel Xeon).", "r²SCAN saddle search and single point, in our DFT code, 6 runs (166 atoms): 447 to 667 s each on 8 vCPUs (Intel Xeon).", "single points in HSE06, DD-PBE0, HISS, with the search for lower states, in our DFT code, 10 runs (166 atoms): 547 to 909 s each on 16 vCPUs (AMD EPYC, Intel Xeon).", "HSE06 saddle search and single point, in our DFT code, 4 runs (166 atoms): 574 to 1,780 s each on 16 vCPUs (AMD EPYC, Intel Xeon).", "r²SCAN relaxation and single point, in our DFT code, 5 runs (166 atoms): 209 to 528 s each on 8 vCPUs (Intel Xeon).", "HSE06 relaxation and single point, in our DFT code, 5 runs (166 atoms): 426 to 927 s each on 16 vCPUs (AMD EPYC, Intel Xeon).", "the whole cell's rough r²SCAN force constants, by finite differences, in our DFT code, 8 runs (166 atoms): 166 to 220 s each on one H100.", "single point with r²SCAN, then the RPA, in our DFT code, 4 runs (166 atoms): 82 to 88 s each on one H100.", "single points in r²SCAN, HSE06, DD-PBE0, HISS, with the search for lower states, in our DFT code, 2 runs (166 atoms): 39 to 61 s each on one H100."]}